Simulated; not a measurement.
{"formula": "Y3Ag2", "space_group": "I4/mmm", "property": "magnetic moments under pressure", "method": {"name": "r²SCAN, from cells of slightly less and more volume with the shape and atoms relaxed, at 0 K", "program": "dft", "known_error": "In our tests of r²SCAN on three strongly magnetic metals, the net moment's fall with pressure was within 12% of the measured one in two of them, but three times too small in YFe₂, and in 29 crystals whose d ln m/d ln V was 1 or more, another meta-GGA found no magnetic order in half, and typically differed by a factor of two in the rest."}, "notes": ["The remaining notes are on the crystal's structure and ground state.", "r²SCAN can give a metal moments that are too large, or that the real one lacks, and can choose the wrong order."], "structure": {"cell": {"a": 3.625, "c": 19.636}, "sites": [["Y", "2a", 0, 0, 0], ["Y", "4e", 0, 0, 0.1847], ["Ag", "4e", 0, 0, 0.4064]], "relaxed_in": "r²SCAN", "starting_structure": "a calculated one from the Alexandria database"}, "values": {"log_moment_slope_with_log_volume": -0.35, "hydrostatic_bulk_modulus_GPa": 61.3}, "ground_state": {"method": "r²SCAN", "program": "dft", "energy_above_hull_meV_per_atom": 13, "magnetic_order": "antiferromagnetic"}, "notes_on_the_results": {"notes": ["With 2% less and more volume (steps of 0.02 in ln V), and the shape and atoms relaxed, in the same magnetic order, the pressure changes by +1.27 and −1.18 GPa, which is a bulk modulus of 61.3 GPa. Each 1% of volume changes a by 0.34% and c by 0.33%.", "The integral of the spin density's size, which is 0.27 μB per atom, changes by +0.67% when squeezed and by −0.73% when stretched, so d ln m/d ln V is −0.35."]}, "run_times": {"this_property": ["r²SCAN relaxation in a fixed cell, 5 runs (10 atoms, 392 k-points, spin-polarised): from 27 s (1 step) to 59 s (4 steps) on 16 vCPUs (AMD EPYC), summing to 3.1 min."]}}